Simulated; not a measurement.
{"formula": "LaAu2Ge2", "space_group": "I4/mmm", "property": "relaxed structure and ground state", "method": {"name": "r²SCAN", "program": "VASP 6.6.1", "in_general": "The crystal is relaxed with density functional theory in VASP, a plane-wave PAW code, using r²SCAN, a meta-GGA functional, with spin. DFT starts from a learned potential's guess (PET-MAD or PET-OMat) where that lies near the starting structure, and from the starting structure too where the guess goes far. A few collinear magnetic orders are tried wherever a moment survives, and the relaxation keeps the starting symmetry unless such an order lowers it. All this is at 0 K, for perfectly ordered crystals, without zero-point energy, spin–orbit coupling, a Hubbard U or long-range dispersion forces. VASP gives the energies, forces and stresses, and our own optimiser moves the atoms and the cell, with the stress corrected for the finite cutoff."}, "values": {"volume_Å3_per_atom": 20.97, "density_g_per_cm3": 10.74, "formation_energy_eV_per_atom": -0.649, "cohesive_energy_eV_per_atom": 4.34, "band_gap_eV": 0.0, "magnetic_order": "none"}, "structure": {"cell": {"a": 4.476, "c": 10.47}, "sites": [["La", "2a", 0, 0, 0], ["Au", "4d", 0, 0.5, 0.25], ["Ge", "4e", 0, 0, 0.3819]], "relaxed_in": "r²SCAN", "starting_structure": "a calculated one from the Alexandria database", "before_relaxation": {"space_group": "I4/mmm", "cell": {"a": 4.516, "c": 10.514}, "sites": [["La", "2a", 0, 0, 0], ["Au", "4d", 0, 0.5, 0.25], ["Ge", "4e", 0, 0, 0.3815]]}}, "notes_on_the_results": {"notes": ["Relaxed LaAu₂Ge₂: space group I4/mmm, 5 atoms in the primitive cell, 20.97 Å³ per atom, 10.74 g/cm³", "Neighbours: La has 8 Ge at 3.40 Å and 8 Au at 3.44 Å [2 more Ge at 4.00 Å]. Au has 4 Ge at 2.63 Å, 4 Au at 3.16 Å and 4 La at 3.44 Å. Ge has 1 Ge at 2.47 Å, 4 Au at 2.63 Å and 4 La at 3.40 Å [1 more La at 4.00 Å].", "Formation energy: −0.649 eV per atom, from double hcp La (space group P6_3/mmc), fcc Au (space group Fm-3m) and Ge (space group Fd-3m).", "Magnetism: no moments. No lower state came from starting with parallel spins.", "Band gap (r²SCAN): none, so it is a metal. The density of states at the Fermi level, averaged over about 0.1 eV, is 0.28 per eV per atom."]}, "run_times": {"this_calculation": ["The learned potential PET-MAD, first guess at the structure, which DFT may not use (5 atoms): 12 s on 4 vCPUs (Intel Xeon).", "VASP, r²SCAN single point, 4 runs (5 atoms): from 87 s (75 k-points, spin-polarised, light settings) to 3.9 min (200 k-points, light settings) on 4 vCPUs (AMD EPYC), summing to 11 min.", "The learned potential PET-OMat, finite-difference Hessian to precondition DFT's relaxation, 2 runs (5 atoms): 14 to 19 s each on 4 vCPUs (Intel Xeon).", "VASP, r²SCAN relaxation (5 atoms, 200 k-points, 3 steps): 4.5 min on 4 vCPUs (AMD EPYC).", "VASP, r²SCAN relaxation (5 atoms, 512 k-points, 2 steps): 2.7 min on 16 vCPUs (AMD EPYC).", "VASP, r²SCAN single point with band energies (5 atoms, 512 k-points, bands at 128 k-points): 2.9 min on 16 vCPUs (AMD EPYC).", "Together these used 2.5 vCPU-hours."]}}